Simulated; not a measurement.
{"formula": "MgFeRhPd", "space_group": "F-43m", "property": "Bader charges", "method": {"name": "r²SCAN, with Bader's analysis of the density", "program": "our DFT code", "known_error": "In our tests on over 100 crystals, our DFT code's and VASP's mean charges of an element differed by 0.01 e in the median, and by about 0.3 e at most, in perchlorates, where our DFT code's match a calculation with all the electrons."}, "notes": ["A Bader charge is not an oxidation state: in a salt it's usually smaller, and in an alloy it also counts how the atoms share the space.", "Our own script averages the atoms' charges, and gives any maximum of the density on a bond between two like atoms of a non-metal or metalloid to those atoms.", "Electrons between the atoms, as in an electride, count as an atom's unless the density has a maximum there.", "The remaining notes are on the crystal's structure and ground state.", "r²SCAN puts the magnetic metals Cr, Fe and Co too low in energy beside many of their compounds, so one that has been made can seem unstable, most of all where that element is among its competing phases.", "r²SCAN can give a metal moments that are too large, or that the real one lacks, and can choose the wrong order."], "structure": {"cell": {"a": 6.109}, "sites": [["Mg", "4a", 0, 0, 0], ["Fe", "4b", 0.5, 0.5, 0.5], ["Rh", "4c", 0.25, 0.25, 0.25], ["Pd", "4d", 0.75, 0.75, 0.75]], "relaxed_in": "r²SCAN", "starting_structure": "a calculated one from the Alexandria database"}, "values": {"mean_charges_e": {"Mg": 1.59, "Fe": 0.6, "Rh": -1.13, "Pd": -1.06}, "mean_basin_volumes_Å3": {"Mg": 5.0, "Fe": 11.6, "Rh": 20.6, "Pd": 19.9}}, "ground_state": {"method": "r²SCAN", "program": "our DFT code", "energy_above_hull_meV_per_atom": 96, "magnetic_order": "ferromagnetic"}, "run_times": {"this_property": ["Our DFT code, r²SCAN single point with Bader charges (4 atoms, 16×16×16 k-mesh, spin-polarised): 93 s on 4 vCPUs (Intel Xeon)."]}}